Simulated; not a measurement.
{"formula": "Sr2GaSiP", "space_group": "P2_1/m", "property": "point defect", "of": {"defect": "C on P's site"}, "method": {"name": "HSE06 supercell at one k-point, with the atoms held where r²SCAN+rVV10 left them after a search in PBEsol, and corrected for its size", "program": "VASP 6.6.1, with our DFT code for the band gap and the permittivities, and pydefect 0.10.1 for the correction"}, "notes": ["Charges from +3 to −1 were calculated, in a supercell of 50 atoms whose images lie 10.9 Å apart. There, at one mean-value k-point, away from Γ, VASP relaxed 16 defect structures with PBEsol, and then, with r²SCAN+rVV10, the best at each charge that the defect held. A relaxation stops, often at its first step in the second functional, once it is predicted to gain under 4 meV more in the first or 8 meV in the second, and that gain is counted. One that runs out of steps may have up to 50 meV left. The size correction (after Kumagai and Oba) uses a static permittivity of 17 to 26 by axis.", "Only the nearest neighbours are listed, so longer bonds may be left out."], "caution": "The crystal's structure or ground state is in some doubt; see the notes after the results.", "structure": {"cell": {"a": 7.446, "b": 4.199, "c": 9.317, "beta": 107.5}, "sites": [["Sr", "2e", 0.1842, 0.25, 0.4029], ["Sr", "2e", 0.231, 0.25, 0.964], ["Ga", "2e", 0.5024, 0.25, 0.7344], ["Si", "2e", 0.68, 0.25, 0.3004], ["P", "2e", 0.823, 0.25, 0.8232]], "relaxed_in": "r²SCAN+rVV10", "starting_structure": "a calculated one from the Alexandria database"}, "values": {"host_band_gap_eV": 0.44, "stable_charges": [0, -1], "transition_levels": [{"charges": "0/-1", "above_valence_band_eV": 0.27, "below_conduction_band_eV": 0.18}]}, "ground_state": {"method": "r²SCAN+rVV10", "program": "our DFT code", "energy_above_hull_meV_per_atom": 102, "magnetic_order": "none"}, "notes_on_the_results": {"notes": ["VASP then ran HSE06 on three of the defect's structures and on the perfect cell, with the atoms held. Those are the states that were stable in r²SCAN or might become so, and the hybrid hasn't tested any other charge. The valence-band top is the perfect cell's highest level, moved by r²SCAN's step from its k-point to the true top, and the gap of 0.4 eV is HSE06's by our DFT code.", "As the Fermi level rises through the gap, the defect's charge goes from 0 to −1. (0/−1) lies 0.27 eV above the valence-band top and 0.18 eV below the conduction-band bottom. No positive state was found to be stable in the gap.", "Counting from the valence-band top, the study from r²SCAN+rVV10's energies, in the same gap, has (0/−1) at 0.28 eV.", "At a charge of −1, it has 1 Ga at 1.92 Å and 5 Sr at 2.67 to 2.81 Å, where P had 1 Ga at 2.28 Å and 5 Sr at 2.92 to 3.00 Å. At a charge of 0, with one unpaired electron and 66% of the atoms' spin on one C, it has 1 Ga at 1.92 Å and 5 Sr at 2.79 to 2.90 Å, where P had 1 Ga at 2.28 Å and 5 Sr at 2.92 to 3.00 Å.", "The remaining notes are on the crystal's structure and ground state.", "In r²SCAN+rVV10, a gap as narrow as this crystal's is often half the real one, or less."], "on_the_method": {"known_error": "Only two deep acceptors' levels were checked, which were 0.06 and 0.13 eV deeper than measured."}}, "run_times": {"this_property": ["Our DFT code, r²SCAN single point, 2 runs (10 atoms): 6 s (36 k-points) and 14 s (144 k-points) on 4 vCPUs (AMD EPYC).", "Our DFT code, r²SCAN single point with band energies (10 atoms, 90 k-points, bands at 157 k-points): 9 s on 16 vCPUs (AMD EPYC).", "Our DFT code, r²SCAN single point with band energies, 2 runs (10 atoms): 15 s (90 k-points, bands at 35 k-points) and 36 s (72 k-points, bands at 4 k-points) on 4 vCPUs.", "Our DFT code, HSE06 single point with band energies, 4 runs (10 atoms, 70 k-points): from 1.9 min (bands at 4 k-points) to 9.0 min (bands at 8 k-points) on 16 vCPUs, summing to 18 min.", "Our DFT code, r²SCAN DFPT Γ-point phonons, permittivity and Born charges with their ground state (10 atoms, 144 k-points, further k-points of its own for the field's response): 3.4 min on 16 vCPUs (AMD EPYC).", "pydefect, finite-size charge corrections, 22 runs: 2 to 4 s each on 4 vCPUs, summing to 53 s.", "Its runs, timed or not, include those on the perfect crystal, and the semilocal search for the defect's structures."]}}